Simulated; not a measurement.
{"formula": "MgZr2Pd3", "space_group": "P-3m1", "property": "electric field gradients and quadrupole couplings", "method": {"name": "r²SCAN", "program": "our DFT code", "known_error": "In our tests on 74 crystals, 83 quadrupole couplings of various elements lay typically 10% from the measured ones, and within 25% four times in five, though small ones can be far off."}, "notes": ["The gradients are for atoms at rest. Vzz is the tensor's principal value of largest size. A coupling is the size of eQVzz/h, for the isotope's tabulated quadrupole moment Q (Stone, IAEA, INDC(NDS)-0833, 2021). A site's number counts its element's sites in the structure's order."], "caution": "Some of these results are doubtful; see the notes after them.", "values": {"sites": {"Mg": {"Vzz_1e21_V_per_m2": -0.18, "asymmetry": 0.0, "Vzz_axis": "along c (towards a neighbouring Pd)", "isotope": "25Mg", "quadrupole_coupling_size_MHz": 0.871, "highest_NQR_line_MHz": 0.261}, "Zr1": {"Vzz_1e21_V_per_m2": 2.66, "asymmetry": 0.0, "isotope": "91Zr", "quadrupole_coupling_size_MHz": 11.3, "highest_NQR_line_MHz": 3.4}, "Zr2": {"Vzz_1e21_V_per_m2": -4.38, "asymmetry": 0.0, "isotope": "91Zr", "quadrupole_coupling_size_MHz": 18.6, "highest_NQR_line_MHz": 5.59}, "Zr3": {"Vzz_1e21_V_per_m2": 2.44, "asymmetry": 0.0, "isotope": "91Zr", "quadrupole_coupling_size_MHz": 10.4, "highest_NQR_line_MHz": 3.11}, "Pd1": {"Vzz_1e21_V_per_m2": -1.08, "asymmetry": 0.0, "isotope": "105Pd", "quadrupole_coupling_size_MHz": 17.3, "highest_NQR_line_MHz": 5.18}, "Pd2": {"Vzz_1e21_V_per_m2": -2.65, "asymmetry": 0.0, "isotope": "105Pd", "quadrupole_coupling_size_MHz": 42.2, "highest_NQR_line_MHz": 12.7}, "Pd3": {"Vzz_1e21_V_per_m2": 0.29, "asymmetry": 0.0, "isotope": "105Pd", "quadrupole_coupling_size_MHz": 4.68, "highest_NQR_line_MHz": 1.4}}}, "structure": {"cell": {"a": 4.628, "c": 11.505}, "sites": [["Mg", "2d", "1/3", "2/3", 0.162], ["Zr", "1a", 0, 0, 0], ["Zr", "1b", 0, 0, 0.5], ["Zr", "2d", "1/3", "2/3", 0.6751], ["Pd", "2c", 0, 0, 0.2488], ["Pd", "2d", "1/3", "2/3", 0.4059], ["Pd", "2d", "1/3", "2/3", 0.9203]], "relaxed_in": "r²SCAN", "starting_structure": "a calculated one from the Alexandria database"}, "ground_state": {"method": "r²SCAN", "program": "our DFT code", "energy_above_hull_meV_per_atom": 42, "magnetic_order": "none"}, "notes_on_the_results": {"notes": ["The gradient at Pd1, Pd2 and Pd3 is what is left of large parts that cancel. In our repeats of gradients over 0.3 × 10²¹ V/m² that passed our other checks, our DFT code's and VASP's sizes differed by over a quarter at 3 of 36 sites of Pd and 12 of 55 of Pt.", "At Zr1, Zr2, Zr3, Pd1, Pd2 and Pd3, a coarser mesh of k-points may change the gradient by up to a quarter, or by 0.04 × 10²¹ V/m² where it is small.", "The remaining notes are on the crystal's structure and ground state.", "Started from a learned potential's guess instead, DFT relaxes the crystal into another form, with space group P-3m1 and 17.96 Å³ per atom, which is 5 meV per atom lower."]}, "run_times": {"this_property": ["Our DFT code, r²SCAN single point with electric field gradients (12 atoms, 1,125 k-points): 9 s on 16 vCPUs (AMD EPYC).", "Our DFT code, r²SCAN single point with electric field gradients (12 atoms, 540 k-points): 26 s on 4 vCPUs (AMD EPYC).", "Together these used 4.1 vCPU-minutes."]}}